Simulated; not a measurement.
{"formula": "Ba2Cu2ZrSe5", "space_group": "C2/m", "property": "electric field gradients and quadrupole couplings", "method": {"name": "r²SCAN+rVV10", "program": "dft", "known_error": "In our tests on 74 crystals, 83 quadrupole couplings of various elements lay typically 10% from the measured ones, and within 25% four times in five, though small ones can be far off."}, "notes": ["The gradients are for atoms at rest. Vzz is the tensor's principal value of largest size. A coupling is the size of eQVzz/h, for the isotope's tabulated quadrupole moment Q (Stone, IAEA, INDC(NDS)-0833, 2021). A site's number counts its element's sites in the structure's order.", "The remaining notes are on the crystal's structure and ground state.", "r²SCAN+rVV10 puts Cu's and Ag's filled d levels too high, so such a compound's gap is typically 0.6 to 1.1 eV too narrow, and can close."], "caution": "Some of these results are doubtful; see the notes after them.", "structure": {"cell": {"a": 14.056, "b": 4.104, "c": 9.487, "beta": 115.69}, "sites": [["Ba", "4i", 0.1762, 0, 0.7016], ["Cu", "4i", 0.4505, 0, 0.7167], ["Zr", "2a", 0, 0, 0], ["Se", "2d", 0, 0.5, 0.5], ["Se", "4i", 0.1459, 0, 0.3031], ["Se", "4i", 0.3852, 0, 0.0521]], "relaxed_in": "r²SCAN+rVV10", "starting_structure": "a calculated one, made by putting other elements into a structure from the Materials Project or the Crystallography Open Database and relaxing it with the learned potential PET-OMat"}, "values": {"sites": {"Ba": {"Vzz_1e21_V_per_m2": -6.49, "asymmetry": 0.93, "isotope": "137Ba", "quadrupole_coupling_size_MHz": 37.1, "highest_NQR_line_MHz": 21.0}, "Cu": {"Vzz_1e21_V_per_m2": 1.59, "asymmetry": 0.05, "Vzz_axis": "towards a neighbouring Se", "isotope": "63Cu", "quadrupole_coupling_size_MHz": 8.43, "highest_NQR_line_MHz": 4.22}, "Zr": {"Vzz_1e21_V_per_m2": -7.37, "asymmetry": 0.36, "isotope": "91Zr", "quadrupole_coupling_size_MHz": 31.4, "highest_NQR_line_MHz": 9.18}, "Se1": {"Vzz_1e21_V_per_m2": 17.3, "asymmetry": 0.36}, "Se2": {"Vzz_1e21_V_per_m2": 7.1, "asymmetry": 0.84}, "Se3": {"Vzz_1e21_V_per_m2": -4.74, "asymmetry": 0.09}}}, "ground_state": {"method": "r²SCAN+rVV10", "program": "dft", "energy_above_hull_meV_per_atom": 0, "magnetic_order": "none"}, "notes_on_the_results": {"notes": ["By Löwdin's projections, Cu's d orbitals hold 9.77 electrons, and dxy + dx²−y² − (dxz + dyz)/2 − dz² is +0.03, with z along the axis of Vzz. These counts move charge from anions to cations, so they compare only between sites with like neighbours, and to about 0.03 electron. A positive imbalance makes Vzz more positive, but uneven p orbitals, which aren't counted, often outweigh it.", "Where the asymmetry is near 1, Vzz's sign and axis say little."]}, "run_times": {"this_property": ["r²SCAN+rVV10 single point with electric field gradients (10 atoms, 189 k-points): 14 s on 16 vCPUs (AMD EPYC).", "r²SCAN+rVV10 single point (10 atoms, 189 k-points): 17 s on 16 vCPUs (AMD EPYC).", "Together these used 8.3 vCPU-minutes."]}}